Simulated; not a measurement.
{"formula": "LaMgSn6", "space_group": "P4/mmm", "property": "Mössbauer parameters", "of": {"nucleus": "119Sn"}, "method": {"name": "r²SCAN", "program": "dft", "known_error": "In our tests its isomer shifts missed 27 measured ones by 0.12 mm/s on average, and its splittings were typically a quarter off, and too large for tin(II)."}, "notes": ["The parameters are for atoms at rest. Velocities are for the γ ray of 23.87 keV. The splitting has the sign of eQVzz, for the excited level's tabulated quadrupole moment Q of −132 mb (Stone, IAEA, INDC(NDS)-0833, 2021). A site's number counts its element's sites in the structure's order.", "The isomer shift is against CaSnO₃ or SnO₂, from the density at the nucleus by a straight line that is fitted to the measured shifts of 27 sites. How well it ranks similar crystals hasn't been tested.", "Spin–orbit coupling is left out, which can move the gradients at and beside Sn. In our tests it moved some heavy elements' by next to nothing, and Bi's in Bi₂Se₃ by over half.", "The remaining notes are on the crystal's structure and ground state.", "r²SCAN puts grey tin, the reference for Sn, about 0.1 eV per atom too far below white tin, the metal (against the real difference in Mehl et al., arXiv:2010.07168). So a metal's formation energy can be about 0.1 eV too high for each Sn atom, as our fit to measured intermetallics also finds, with a wide scatter. That changes its energy above the hull only where elemental Sn is a competing phase."], "caution": "Some of these results are doubtful; see the notes after them.", "values": {"sites": {"Sn1": {"isomer_shift_mm_per_s": 2.5, "quadrupole_splitting_mm_per_s": -2.0, "Vzz_1e21_V_per_m2": 24.1, "asymmetry": 0, "Vzz_axis": "along c"}, "Sn2": {"isomer_shift_mm_per_s": 2.74, "quadrupole_splitting_mm_per_s": -0.07}, "Sn3": {"isomer_shift_mm_per_s": 2.61, "quadrupole_splitting_mm_per_s": -1.02, "Vzz_1e21_V_per_m2": 12.3, "asymmetry": 0.19, "Vzz_axis": "at right angles to c"}}, "mean_isomer_shift_mm_per_s": 2.61}, "structure": {"cell": {"a": 4.722, "c": 9.531}, "sites": [["La", "1a", 0, 0, 0], ["Mg", "1b", 0, 0, 0.5], ["Sn", "1c", 0.5, 0.5, 0], ["Sn", "1d", 0.5, 0.5, 0.5], ["Sn", "4i", 0, 0.5, 0.264]], "relaxed_in": "r²SCAN", "starting_structure": "a calculated one from the Alexandria database"}, "ground_state": {"method": "r²SCAN", "program": "dft", "energy_above_hull_meV_per_atom": 112, "magnetic_order": "none"}, "notes_on_the_results": {"notes": ["At Sn2, a coarser mesh of k-points changes the quadrupole splitting by 0.02 mm/s.", "So its gradient, in 10²¹ V/m², isn't given as a value: Vzz = +0.86 along c and η = 0.", "By Löwdin's projections, Sn1's valence shell holds 1.53 s and 2.51 p electrons, of which the p orbital along the axis of Vzz holds 0.68 electrons, and the two across it 0.91 each on average; Sn2's valence shell holds 1.68 s and 2.63 p electrons, of which the p orbital along the axis of Vzz holds 0.79 electrons, and the two across it 0.92 each on average; Sn3's valence shell holds 1.62 s and 2.60 p electrons, of which the p orbital along the axis of Vzz holds 0.73 electrons, and the two across it 0.94 each on average. These counts move charge from anions to cations, so they compare only between sites with like neighbours, and to about 0.03 electron. In our tests such counts followed large changes of a gradient, but not always those of about 10%. In a few test crystals an s electron was worth about +3.6 mm/s of shift, and a p electron −0.4.", "The remaining notes are on the crystal's structure and ground state.", "Another structure of this formula, one from Alexandria in space group P4/mmm too but with its atoms arranged differently, lies 39 meV per atom below the crystal."]}, "run_times": {"this_property": ["r²SCAN single point with electric field gradients (8 atoms, 1,728 k-points): 7 s on 16 vCPUs (AMD EPYC).", "r²SCAN single point with electric field gradients (8 atoms, 968 k-points): 42 s on 4 vCPUs (Intel Xeon).", "r²SCAN single point (8 atoms, 432 k-points): 36 s on 4 vCPUs (Intel Xeon).", "Together these used 7.1 vCPU-minutes."]}}